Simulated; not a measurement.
{"formula": "NbN", "space_group": "Fm-3m", "property": "dilute substitutional solute", "of": {"solute": "Zr", "on_the_site_of": "Nb"}, "method": {"name": "r²SCAN supercell, relaxed in a fixed cell and corrected for its strain", "program": "dft", "known_error": "In pure non-magnetic metals, plain r²SCAN missed 22 measured heats of solution by 0.13 eV on average and up to 0.5, 32 changes of volume by 0.6 Å³ and up to 3.8, with transition metals' the worst, and 18 bindings with a vacancy by 0.07 eV and up to 0.2, and all three heats at saturation were 0.3 to 0.7 eV too high; no compound was checked."}, "notes": ["One atom of Zr took the place of one of Nb in a supercell of 54 atoms that repeats every 9.4 Å, and the atoms were relaxed in the fixed cell.", "No site between the atoms was calculated. Each relaxation kept its starting symmetry, so a lower form with less would have been missed. Zero-point motion and the entropy of vibrations are left out.", "The remaining notes are on the crystal's structure and ground state.", "A real form can lie above another if it is made at high pressure or temperature. DFT can also misrank two forms, as r²SCAN puts rutile above anatase, and hcp Co above bcc."], "caution": "Some of these results are doubtful; see the notes after them.", "values": {"replaces": "Nb", "heat_of_solution_from_its_element_eV": -2.41, "chemical_potential_of_the_replaced_atom_for_that_heat_from_its_element_eV": -0.69, "heat_of_solution_at_saturation_eV": -0.29, "change_of_volume_Å3_per_solute_atom": 3.5, "strongest_binding_with_a_neighbouring_vacancy_that_is_not_rare_at_that_chemical_potential_eV": null}, "structure": {"cell": {"a": 4.411}, "sites": [["Nb", "4a", 0, 0, 0], ["N", "4b", 0.5, 0.5, 0.5]], "relaxed_in": "r²SCAN", "starting_structure": "a measured one from the Crystallography Open Database"}, "ground_state": {"method": "r²SCAN", "program": "dft", "energy_above_hull_meV_per_atom": 231, "magnetic_order": "none"}, "notes_on_the_results": {"notes": ["With a vacancy of N at 2.21 Å, a check fails. The crystal itself has a lower form, into which the defect lets it relax. With the atom put back, the supercell of 54 atoms relaxes to 21 meV per atom under the crystal, or 1.16 eV in all. There N has moved furthest, by 0.24 Å, and to within 0.1 Å the space group is I4mm. So any figure below for the binding energy is only as calculated, and doesn't count as a value.", "Its heat of solution on Nb is −2.41 eV, counted from ω-Zr (space group P6/mmm, lower in r²SCAN than its usual form), so dissolving it gives off heat. That is for the growth of the host that favours the solute most, with a chemical potential, counted from the element at 0 K, of −0.69 eV for Nb, in equilibrium with solid Nb₅N₆ from the Materials Project. At saturation the heat on Nb is −0.29 eV, with chemical potentials, counted from the elements at 0 K, of −2.12 eV for Zr and −0.69 eV for Nb, in equilibrium with solid ZrN from our own calculations. That heat depends on how stable solid ZrN really is, for which only a predicted structure was used. With little or no cost even then, it may dissolve far beyond the dilute limit, or form a compound that isn't listed. The other elements' sites weren't calculated, and may be cheaper. The host lies 128 meV per atom above its competing phases, which set the chemical potentials. Its own atoms' are on average that much higher, and one element's may be several times that, which would shift the heats.", "Relaxing moves the nearest atoms: 6 N by under 0.01 Å on average. By the cell's stress and the host's bulk modulus, each atom of Zr would swell the crystal by 3.5 Å³, or 33% of a mean atom's volume. For the fixed cell's strain, 0.01 eV has been taken off its energy there. The Zr has next to no moment.", "Its binding energy with a vacancy of N at 2.21 Å is −1.54 eV, so they repel. There the Zr, which is on Nb, moves 0.06 Å towards the empty site. With other neighbours it is −0.62 eV for Nb at 3.12 Å. Each is counted from the solute and the vacancy in cells of their own, with every cell corrected for its strain. A lone vacancy takes −1.14 eV on N and −0.74 eV on Nb, in the growth for which the heat of solution is given. A kind that takes over 0.3 eV more than the cheapest is rare, and its binding doesn't count.", "With a vacancy of Nb at 3.12 Å, a check fails. The crystal itself has a lower form, into which the defect lets it relax. With the atom put back, the supercell of 54 atoms relaxes to 26 meV per atom under the crystal, or 1.38 eV in all. There Nb has moved furthest, by 0.23 Å, and to within 0.1 Å the space group is Imm2. The electrons or holes that it frees crowd the bands of so small a supercell, which can make its energy far too high. That bears on no value, but does on any figure above for that site or pair.", "The remaining notes are on the crystal's structure and ground state.", "The crystal lies 231 meV per atom above another structure of this formula, one built by analogy with a form of TaN, in space group P-62m.", "Another structure of this formula, one from the Materials Project in space group P-6m2, lies 225 meV per atom below the crystal."]}, "run_times": {"this_property": ["Choice of a supercell: 3 s on 16 vCPUs (AMD EPYC).", "r²SCAN single point, 5 runs: from 5 s (2 atoms, 18×18×18 k-mesh) to 57 s (53 atoms, 6×6×6 k-mesh) on 4 vCPUs, summing to 1.8 min.", "r²SCAN single point, 12 runs: from 13 s (54 atoms, 3×3×3 k-mesh, spin-polarised) to 92 s (54 atoms, 6×6×6 k-mesh) on 16 vCPUs (AMD EPYC), summing to 7.8 min.", "r²SCAN relaxation in a fixed cell, 8 runs (3×3×3 k-mesh): from 15 s (54 atoms, 6 steps) to 70 s (53 atoms, 12 steps) on 16 vCPUs, summing to 4.5 min.", "r²SCAN relaxation in a fixed cell (53 atoms, 3×3×3 k-mesh, 8 steps): 3 s on one H100 GPU.", "r²SCAN relaxation in a fixed cell (54 atoms, 3×3×3 k-mesh, 4 steps): 23 s on 4 vCPUs (AMD EPYC 9R45).", "Together these used 3.4 vCPU-hours and 3 s of an H100.", "Its runs, timed or not, include those on the perfect crystal, but not any shared ones behind its elements' energies and its competing phases."]}}